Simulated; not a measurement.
{"formula": "MgNi3C", "space_group": "Pm-3m", "property": "formation and cohesive energy", "units": {"formation energy": "eV per atom", "cohesive energy": "eV per atom"}, "notes": ["These energies are for 0 K, without zero-point motion, and without spin–orbit coupling unless their method names it.", "The starting structure is a calculated one from the Materials Project, with 5 atoms in the primitive cell.", "Each ground state has the lowest of a few collinear magnetic orders, which needn't be the real crystal's.", "A method without structure_from relaxed the crystal itself. Its time sums all of its runs on this crystal, with any search of magnetic orders. A method with structure_from starts from that ground state, whose runs its time leaves out, and so does one with relaxed_again_from, which then relaxes the crystal by its own method. Runs on elements and free atoms, which many crystals share, are mostly left out too. Machines differ, so like runs' times can differ severalfold. K-points are counted before symmetry."], "notes_on_several_methods": [{"methods": ["B3LYP", "HSE06", "HSE06+D3", "HSEsol", "PBE0", "r²SCAN0", "r²SCANh"], "note": "Elemental Ni's magnetic order and energy are in doubt, since its d orbitals have several states. In our tests in HSE06, a ferromagnet of lower symmetry lay 0.05 eV per atom below the cubic one that was compared."}], "calculated": {"the local density approximation": [{"method": "LDA", "program": "our DFT code", "notes": ["Its PAW files were made for PBE, and in tests two programs' LDA formation energies typically differed by 0.01 eV per atom, and by 0.02 in oxides."], "values": {"formation energy": -0.193}, "magnetic_order": "none", "vCPU_hours": 0.1, "longest_run": "Our DFT code, LDA single point (10 atoms, 432 k-points, spin-polarised, light settings): 14 s on 4 vCPUs (AMD EPYC)"}], "GGAs": [{"method": "BLYP", "program": "our DFT code", "values": {"formation energy": -0.136}, "magnetic_order": "none", "vCPU_hours": 0.097, "longest_run": "Our DFT code, BLYP single point (10 atoms, 432 k-points, spin-polarised, light settings): 12 s on 4 vCPUs (AMD EPYC)"}, {"method": "PBE", "program": "our DFT code", "values": {"formation energy": -0.135}, "magnetic_order": "none", "vCPU_hours": 0.11, "longest_run": "Our DFT code, PBE single point (10 atoms, 7×7×7 k-mesh, spin-polarised, light settings): 15 s on 4 vCPUs (Intel Xeon)"}, {"method": "PBEsol", "program": "our DFT code", "values": {"formation energy": -0.165}, "magnetic_order": "none", "vCPU_hours": 0.11, "longest_run": "Our DFT code, PBEsol single point (10 atoms, 7×7×7 k-mesh, spin-polarised, light settings): 15 s on 4 vCPUs (Intel Xeon)"}, {"method": "revPBE", "program": "our DFT code", "values": {"formation energy": -0.116}, "magnetic_order": "none", "vCPU_hours": 0.11, "longest_run": "Our DFT code, revPBE single point (10 atoms, 432 k-points, spin-polarised, light settings): 23 s on 4 vCPUs (Intel Xeon)"}, {"method": "RPBE", "program": "our DFT code", "values": {"formation energy": -0.111}, "magnetic_order": "none", "vCPU_hours": 0.089, "longest_run": "Our DFT code, RPBE single point (10 atoms, 432 k-points, spin-polarised, light settings): 12 s on 4 vCPUs (AMD EPYC)"}], "GGAs with dispersion forces": [{"method": "BEEF-vdW", "program": "VASP 6.6.1", "values": {"formation energy": -0.101}, "magnetic_order": "none"}, {"method": "optB86b-vdW", "program": "VASP 6.6.1", "values": {"formation energy": -0.15}, "magnetic_order": "none"}, {"method": "optB88-vdW", "program": "VASP 6.6.1", "values": {"formation energy": -0.154}, "magnetic_order": "none"}, {"method": "PBE+D3", "program": "our DFT code", "values": {"formation energy": -0.15}, "magnetic_order": "none", "vCPU_hours": 0.1, "longest_run": "Our DFT code, PBE+D3 single point (10 atoms, 7×7×7 k-mesh, spin-polarised, light settings): 13 s on 4 vCPUs (Intel Xeon)"}, {"method": "rev-vdW-DF2", "program": "VASP 6.6.1", "values": {"formation energy": -0.152}, "magnetic_order": "none"}, {"method": "revPBE+D3", "program": "our DFT code", "values": {"formation energy": -0.147}, "magnetic_order": "none", "vCPU_hours": 0.1, "longest_run": "Our DFT code, revPBE+D3 single point (10 atoms, 432 k-points, spin-polarised, light settings): 14 s on 4 vCPUs (AMD EPYC)"}, {"method": "rVV10", "program": "VASP 6.6.1", "values": {"formation energy": -0.08}, "magnetic_order": "none"}, {"method": "vdW-DF-cx", "program": "VASP 6.6.1", "values": {"formation energy": -0.154}, "magnetic_order": "none"}, {"method": "vdW-DF2", "program": "VASP 6.6.1", "values": {"formation energy": -0.08}, "magnetic_order": "none"}, {"method": "vdW-DF3-opt2", "program": "VASP 6.6.1", "values": {"formation energy": -0.155}, "magnetic_order": "none"}], "meta-GGAs": [{"method": "LAK", "program": "VASP 6.6.1", "values": {"formation energy": -0.002}, "magnetic_order": "ferrimagnetic", "notes_on_the_results": {"notes": ["Its ground state is ferrimagnetic by opposed spins, unequal in size or number, on sites that are all alike in the starting structure."]}}, {"method": "MS2", "program": "VASP 6.6.1", "notes": ["In our tests on magnetic metals, MS2's runs in VASP on one structure settled in states up to 0.17 eV per atom apart."], "values": {"formation energy": -0.007}, "magnetic_order": "ferrimagnetic, undecided"}, {"method": "revTPSS", "program": "VASP 6.6.1", "notes": ["In our tests this functional took one or more elements, which it isn't run on, to energies that seem too low by over 0.1 eV per atom. A compound could do the same."], "values": {"formation energy": -0.101}, "magnetic_order": "none"}, {"method": "r²SCAN", "program": "our DFT code", "values": {"formation energy": -0.109, "cohesive energy": 4.77}, "magnetic_order": "ferromagnetic, undecided", "vCPU_hours": 0.2, "longest_run": "Our DFT code, r²SCAN single point (10 atoms, 432 k-points, spin-polarised, light settings): 38 s on 4 vCPUs (Intel Xeon)"}, {"method": "r²SCAN", "program": "VASP 6.6.1", "values": {"formation energy": -0.109, "cohesive energy": 4.75}, "magnetic_order": "ferromagnetic, undecided"}, {"method": "r²SCAN+D3", "program": "our DFT code", "values": {"formation energy": -0.115}, "magnetic_order": "ferromagnetic, undecided", "vCPU_hours": 0.14, "longest_run": "Our DFT code, r²SCAN+D3 single point (10 atoms, 432 k-points, spin-polarised, light settings): 21 s on 4 vCPUs (AMD EPYC)"}, {"method": "r²SCAN+D4", "program": "our DFT code", "values": {"formation energy": -0.104}, "magnetic_order": "ferromagnetic, undecided", "vCPU_hours": 0.19, "longest_run": "Our DFT code, r²SCAN+D4 single point (10 atoms, 432 k-points, spin-polarised, light settings): 47 s on 4 vCPUs (Intel Xeon)"}, {"method": "r²SCAN+rVV10", "program": "our DFT code", "values": {"formation energy": -0.104, "cohesive energy": 4.95}, "magnetic_order": "ferromagnetic, undecided", "vCPU_hours": 0.14, "longest_run": "Our DFT code, r²SCAN+rVV10 single point (10 atoms, 432 k-points, spin-polarised, light settings): 15 s on 4 vCPUs (AMD EPYC)"}], "hybrid functionals": [{"method": "B3LYP", "program": "our DFT code", "values": {"formation energy": -0.14}, "magnetic_order": "ferromagnetic, too faint to trust", "vCPU_hours": 2.7, "longest_run": "Our DFT code, B3LYP relaxation (5 atoms, 256 k-points, spin-polarised, 5 steps): 7.3 min on 16 vCPUs (Intel Xeon)"}, {"method": "HSE06", "program": "our DFT code", "values": {"formation energy": -0.112}, "magnetic_order": "ferromagnetic", "vCPU_hours": 0.86, "longest_run": "Our DFT code, HSE06 relaxation (5 atoms, 256 k-points, spin-polarised, 4 steps): 1.9 min on 16 vCPUs (AMD EPYC)", "notes_on_the_results": {"notes": ["Its formation energy is from hcp Mg (space group P6_3/mmc), fcc Ni (space group Fm-3m, antiferromagnetic in the lowest state that our search found in HSE06, unlike the real metal) and graphite (space group P6_3/mmc)."]}}, {"method": "HSE06+D3", "program": "our DFT code", "values": {"formation energy": -0.15}, "magnetic_order": "ferromagnetic", "vCPU_hours": 1.0, "longest_run": "Our DFT code, HSE06+D3 relaxation (5 atoms, 256 k-points, spin-polarised, 5 steps): 99 s on 16 vCPUs (AMD EPYC)"}, {"method": "HSEsol", "program": "our DFT code", "values": {"formation energy": -0.159}, "magnetic_order": "ferromagnetic", "vCPU_hours": 1.1, "longest_run": "Our DFT code, HSEsol relaxation (5 atoms, 256 k-points, spin-polarised, 5 steps): 90 s on 16 vCPUs (AMD EPYC)"}, {"method": "PBE0", "program": "our DFT code", "values": {"formation energy": -0.099}, "magnetic_order": "ferromagnetic, too faint to trust", "vCPU_hours": 1.3, "longest_run": "Our DFT code, PBE0 relaxation (5 atoms, 256 k-points, spin-polarised, 4 steps): 2.0 min on 16 vCPUs (Intel Xeon)", "notes_on_the_results": {"notes": ["Its formation energy is from hcp Mg (space group P6_3/mmc), fcc Ni (space group Fm-3m, antiferromagnetic in the lowest state that our search found in PBE0, unlike the real metal) and graphite (space group P6_3/mmc)."]}}, {"method": "r²SCAN0", "program": "our DFT code", "values": {"formation energy": 0.003}, "magnetic_order": "ferromagnetic", "vCPU_hours": 0.87, "longest_run": "Our DFT code, r²SCAN0 relaxation (5 atoms, 256 k-points, spin-polarised, 4 steps): 88 s on 16 vCPUs (AMD EPYC)", "notes_on_the_results": {"notes": ["Its formation energy is from hcp Mg (space group P6_3/mmc), fcc Ni (space group Fm-3m, antiferromagnetic in the lowest state that our search found in r²SCAN0, unlike the real metal) and graphite (space group P6_3/mmc)."]}}, {"method": "r²SCANh", "program": "our DFT code", "values": {"formation energy": -0.109}, "magnetic_order": "ferromagnetic", "vCPU_hours": 0.75, "longest_run": "Our DFT code, r²SCANh relaxation (5 atoms, 256 k-points, spin-polarised, 4 steps): 63 s on 16 vCPUs (AMD EPYC)"}]}, "without_a_value": [{"methods": ["AM05 in VASP"], "why": "It ran, and gave no value of this that we count. Its report says: Elemental C couldn't be calculated in AM05, so there is no formation energy."}, {"methods": ["PBE+U in our DFT code"], "why": "Our set-up doesn't run it: PBE+U's Hubbard U and elements' energies were fitted to oxides, and don't hold in an alloy."}, {"methods": ["SCAN in VASP"], "why": "Our set-up doesn't run it."}]}